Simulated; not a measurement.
{"film": "amorphous In–Sn–Zn oxide (In:Sn:Zn = 1:1:1)", "defect": "an oxygen vacancy", "series": "Oxygen vacancies in amorphous In–Sn–Zn oxide (In:Sn:Zn = 1:1:1), from site to site", "method": "Plane-wave PAW DFT in our DFT code, at the one k-point (¼, ¼, ¼) and at the film's own fixed lattice. r²SCAN found the structures, with the middle of a smooth cutoff at 330 eV in the searches and then at 540 eV. HSE06, DD-PBE0 and HISS are single points at those structures, at 510 eV. DD-PBE0 has 1/ε∞ = 0.256 of exact exchange, by the film's calculated ε∞, and HISS is a double range-separated hybrid. An even number of electrons was relaxed without spin, and then tested for a lower magnetic state in r²SCAN, but in the hybrids only at saddles with a narrow gap. \"HSE06, relaxed\" is no single point, but has each structure converged again in HSE06. At each charge DFT relaxed starting structures about the site, and for a full shell that stayed there a learned potential proposed more. The lowest form at the site was taken, which needn't be the lowest in the cell. Where hops were searched, it then settled, step by step, into any lower minimum that it reaches with its electrons kept, either over less than 0.2 eV or, if that minimum is no hop away, by a way no higher than its lowest hop. Values are for the settled form unless they say otherwise. A vacancy lies at that O site of the perfect film which is left over when all O are matched to those by the least movement, so it can move while trapped electrons stay on some of the same metals. An ionised one often settles at another site, and its main level then includes that move. Annealing, which wasn't done, would let an ionised one find lower sites and the glass close up further about it, and so raise its levels. Where no other start held two electrons, some moved metals or an O by 1 to 3 Å to make room for them, and how fast such a form arises is unknown. A formation energy has the Fermi level at the conduction edge, counts O from ½O₂ and H from ½H₂ at rest, and has Kumagai and Oba's correction for a charge's images. A level (q/q′) is the Fermi level at which those charges tie. Levels are counted from the same method's conduction edge in the perfect cell, with its atoms at rest, so a negative one is in the gap and a positive one in the band. That edge is at Γ, from a 2×2×2 mesh. Electrons that spread over more than a quarter of the atoms are the band's, and give no value. Atoms' shares and charges, lengths and harmonic wavenumbers are r²SCAN's. A free energy adds the ideal gas and three modes for each atom that comes or goes, and no other change in the film's vibrations or edges. To see whether the glass itself had relaxed, each full shell's form was undone, with any missing O put back in the best of up to 25 holes. A form one hop away wasn't, and may include such a gain. It's the end of one of the lowest few hops, and others may end lower. A metal counts as bonded to O and to H within 2.65 and 2.45 Å for In, 2.6 and 2.35 Å for Sn and 2.5 and 2.25 Å for Zn. A bond to O is broken or made if it passes that by 0.15 Å on both sides. Coordinates are in Å from the O, the vacant site, the H or the middle of two H.", "film's_making": "The film is modelled by 6 cubic and periodic cells of 150 atoms, with no surface and no hydrogen of their own. They're fully oxidised (In at +3, Sn at +4, Zn at +2), so no cation dopes them, and they have no carriers. A learned potential cooled each from a melt, at 30 K/ps from 1,900 to 700 K, at no pressure. Its cations began mixed at random, and cells so small can't show whether they would separate. 1 more of this film's cells was dropped for beginning to crystallise. r²SCAN relaxed the cells to zero pressure, though a cube keeps a shear stress, mostly of 1 to 2 GPa, and aged them: it put a vacancy (neutral, and +2) or a proton at each O, or a hydride beside each metal atom, relaxed, undid that and relaxed again, and kept forms that were over 0.04 eV lower with no O–O or metal–metal bond. A wider search can still find lower ones. A sputtered or ALD film isn't made so, and its structure may differ.", "known_errors": "A random sample of defects was repeated, across some tens of amorphous oxides of In or Sn with various other cations. At the same structures, 34 r²SCAN levels differed in VASP by 0.03 eV, and 70 formation energies by 0.05 (root mean squares; 2 and 4% of the gap). From each method's conduction edge, 136 levels lay on average 0.53 eV higher in r²SCAN than in the RPA with G₀W₀'s edge, and 0.38 higher in HSE06 (20 and 14% of G₀W₀'s gap). DD-PBE0's and HISS's differed from the RPA's by 2 and 4% of it (root mean squares), though their gaps are 19 and 23% wider. None of those was a one-electron level, or that of a hydroxyl's own search. The following tests are of the same methods in amorphous In–Ga–Zn oxides, and not in this film. At 34 sites r²SCAN's search was repeated with twice the effort and another seed. Of their 60 forms, 49 kept their energy within 0.05 eV. Seven came out lower, by up to 0.4 eV (about 30% of r²SCAN's gap), and four higher, by up to 0.75. Forms in five compositions were relaxed again in cells eight times as large, in r²SCAN at the lower cutoff and with no new search. Some bare vacancies then gave their electrons to the band, and fell by 0.4 to 1.5 eV (30% of r²SCAN's gap or more), so the small cell can hold forms that a film wouldn't. They were all three neutral ones whose filled level lay within 0.3 eV of the conduction edge, three of 13 from there to 0.7, and seven of nine at +1 within 0.6, but none of 13 deeper forms. With electrons kept at the defect, 39 levels moved by 0.05 eV (root mean square; 4% of that gap), and 81 formation energies by 0.06, but 20 others, in which more than five atoms move over 0.5 Å, by 0.18 (15%). Where the ionised vacancy barely stays at its site, how far it settles depends on the search. ", "lab_check": "Nothing that this method gives for defects in this film has been checked against measurements. Against six measured amorphous oxides with Sn or Mg, HSE06's gaps were on average 31% too narrow, and HISS's and DD-PBE0's 12 and 15% off (root mean squares). What follows is of the same method in oxides of In, Ga and Zn alone. We found no measured thermodynamic level or formation energy of this defect in an amorphous film, so those and their trends with composition are unchecked. In crystalline ZnO, each method makes the vacancy deep, with no stable +1 charge, as is observed. Its filled level's depth there was 32% (1.0 eV) less than its absorption peak's energy in HSE06, which misses our bar of 0.8 eV, and 9 to 11% less in DD-PBE0 and HISS. With no bar set, 53 neutral vacancies' filled levels in amorphous InGaZnO₄ were compared with the mean optical depths of states in two sorts of transistor, which were put down to vacancies only by comparison with DFT. On average HSE06's were 17 and 31% too shallow, DD-PBE0's 36 and 13% too deep, and HISS's within 15%. HSE06's gap of amorphous InGaZnO₄ is 21% under measured ones, and DD-PBE0's and HISS's are 8 to 9% over.", "cell": {"atoms": "In20 Sn20 Zn20 O90", "side_Å": 12.39, "film's_density_g/cm³": 6.49}, "site": "cell 6, site 124 (InSnZn), an O that was chosen at random, apart from its cell's others", "that_O_in_the_perfect_film": {"its_metals_(and_how_many_O_each_has)": "Zn at 2.02 Å (4 O), Sn at 2.05 Å (5 O), In at 2.15 Å (6 O)", "Bader_charge_e": -1.3, "electron's_potential_energy_over_the_mean_at_O_eV": 0.52, "atoms_within_3.5_Å_xyz": "O 0.00 0.00 0.00; Zn 1.75 0.05 1.00; Sn -0.12 -2.04 0.15; In -1.56 1.49 0.00; O 1.63 -1.87 1.10; In 1.45 1.98 -1.41; O 2.80 0.75 -0.40; O -0.23 -2.21 -1.92; O -0.93 -1.27 2.57; O -1.03 1.84 2.16; O 0.75 0.68 -2.86; O 0.09 3.03 -0.18; O -3.05 0.07 0.43; O -1.96 -2.63 0.65; O -1.91 1.76 -2.16; O 1.86 0.96 2.69; In -0.08 0.47 3.39"}, "cell's_gap_eV": {"r²SCAN": 0.93, "HSE06": 1.97, "DD-PBE0": 2.72, "HISS": 2.87, "HSE06, relaxed": 2.05}, "calculated_static_permittivity_in_the_correction": 15.0, "charges": [{"charge": "+2", "starting_structures": "29", "film's_change": {"furthest_move": "O by 1.36 Å", "move_over_0.5_Å": "4 O, 1 Sn and 1 Zn", "bonds_broken": "1 Sn–O and 4 Zn–O", "bonds_made": "3 In–O, 2 Sn–O and 1 Zn–O"}, "atoms_within_3.5_Å_xyz": "O -0.17 1.15 1.37; Zn 1.54 0.10 1.06; In -1.76 1.72 -0.05; O 1.52 -1.84 1.16; O -0.05 -2.31 -1.45; O 2.62 0.79 -0.33; O -2.84 -0.05 0.36; O 0.65 0.63 -2.78; In 1.42 2.08 -1.49; Sn -0.15 -2.88 1.00; O -0.89 -1.42 2.61; O 0.01 3.15 -0.34; In 1.20 -1.37 -2.76; In -0.04 0.40 3.39; O -1.90 1.78 -2.28", "formation_energy_eV": {"r²SCAN": 1.77, "HSE06": 2.05, "DD-PBE0": 2.72, "HISS": 3.23, "HSE06, relaxed": 2.13}, "of_which_the_images'_correction_in_r²SCAN_eV": 0.31, "a_lower_form_one_hop_away": {"hop": "the vacancy moves", "barrier_in_r²SCAN_eV": 0.61, "formation_energy_eV": {"r²SCAN": 1.54, "HSE06": 1.69, "DD-PBE0": 2.37, "HISS": 2.77, "HSE06, relaxed": 1.79}}}, {"charge": "+1", "starting_structures": "4, of which 4 gave electrons to the conduction band", "no_form": "r²SCAN found none here, and the hybrids weren't tried."}, {"charge": "0", "starting_structures": "35, of which 9 gave electrons to the conduction band", "trapped_electrons": {"of_the_highest_filled_level": "Sn with 4 O has 27% (and gains 0.95 e)"}, "film's_change": {"furthest_move": "O by 1.14 Å", "move_over_0.5_Å": "2 O", "bonds_broken": "1 Zn–O", "bonds_made": "1 Zn–O"}, "atoms_within_3.5_Å_xyz": "Sn -0.16 -1.83 -0.06; Zn 1.56 0.12 1.17; O -0.23 1.36 1.52; In -1.69 1.63 -0.05; O 1.32 -1.78 1.54; O 2.62 0.82 -0.25; In 1.45 2.08 -1.47; O 0.69 0.67 -2.80; O -2.95 0.00 0.36; O 0.02 3.16 -0.32; O -0.40 -2.23 -2.24; O -1.15 -1.12 2.83; O -1.88 -2.65 0.75; O -1.93 1.74 -2.21; In -0.04 0.52 3.46", "trapped_electrons'_Kohn–Sham_level_eV": {"r²SCAN": -0.1, "HSE06": -0.54, "DD-PBE0": -1.21, "HISS": -0.96, "HSE06, relaxed": -0.77}, "formation_energy_eV": {"r²SCAN": 3.45, "HSE06": 3.24, "DD-PBE0": 3.27, "HISS": 3.61, "HSE06, relaxed": 3.25}}], "level_(+2/0)_from_the_conduction_edge_eV": {"r²SCAN": 0.84, "HSE06": 0.6, "DD-PBE0": 0.27, "HISS": 0.19, "HSE06, relaxed": 0.56}, "that_level_with_the_lower_forms_one_hop_away_eV": {"r²SCAN": 0.96, "HSE06": 0.78, "DD-PBE0": 0.45, "HISS": 0.42, "HSE06, relaxed": 0.73}, "stable_charge_at_the_conduction_edge,_before_any_hop": {"r²SCAN": "+2", "HSE06": "+2", "DD-PBE0": "+2", "HISS": "+2", "HSE06, relaxed": "+2"}, "those_methods_agree_on_it": true, "notes": ["At charge +2, the film doesn't go back once the defect is undone, but in r²SCAN stays 0.37 eV over where it began.", "At charge 0, in r²SCAN, the highest filled level lies over the conduction edge or within 0.3 eV of it, so in a larger cell the band may take its electrons.", "At charge 0, r²SCAN's search found a way under 0.2 eV high on which it gives electrons to the conduction band."], "note_on_the_runs": "A run of rough relaxations has up to four, with the time of all and the steps of the longest.", "run_times": ["rough r²SCAN relaxations of a search, in our DFT code, 37 runs (149 to 150 atoms): 67 to 1,239 s each on 4 vCPUs (AMD EPYC, Intel Xeon).", "relaxations with a learned potential, and not DFT, 2 runs (149 atoms): 7 s each on one shared H100.", "r²SCAN relaxation and single point, in our DFT code, 4 runs (149 to 150 atoms): 132 to 507 s each on 8 vCPUs (AMD EPYC, Intel Xeon).", "single points in HSE06, DD-PBE0, HISS, with the search for lower states, in our DFT code, 3 runs (149 to 150 atoms): 37 to 44 s each on one H100.", "HSE06 relaxation and single point, in our DFT code, 3 runs (149 to 150 atoms): 22 to 36 s each on one H100.", "the molecule O₂ in each method, in our DFT code (2 atoms): 66 s on one H200.", "r²SCAN force constants by finite differences, in our DFT code (150 atoms): 200 s on 8 vCPUs (AMD EPYC).", "single points in r²SCAN, HSE06, DD-PBE0, HISS, with the search for lower states, in our DFT code (150 atoms): 102 s on one H100.", "single points in HSE06, with the search for lower states, in our DFT code (150 atoms): 49 s on one H100."]}